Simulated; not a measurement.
{"formula": "Cu2CdGeSe2S2", "space_group": "C2", "property": "point defect", "of": {"defect": "Sm on Cd's site"}, "method": {"name": "HSE06 supercell at one k-point, with the atoms held where r²SCAN left them after a search in PBEsol, and corrected for its size, with the 4f electrons of Sm held in the core, as many as Sm³⁺ has", "program": "VASP 6.6.1, with our DFT code for the band gap and the permittivities, and pydefect 0.10.1 for the correction", "known_error": "This sort of defect wasn't checked systematically, but donors' levels deeper than 0.1 eV were 0.3 eV from measured ones on average, and anion vacancies' 0.5 eV; any level at which the 4f shell of Sm gains or loses an electron is missing, and so is any charge that needs one."}, "notes": ["The 4f electrons of Sm are held in the core, so any band edge, level or trapping that they would bring is left out.", "Only the nearest neighbours are listed, so longer bonds may be left out.", "A shallow level's depth isn't the hybrid's own, since the model takes its mass and permittivity from the study in r²SCAN.", "The remaining notes are on the crystal's structure and ground state.", "r²SCAN puts Cu's and Ag's filled d levels too high, so such a compound's gap is typically 0.6 to 1.1 eV too narrow, and can close."], "caution": "Some of these results are doubtful; see the notes after them.", "values": {"host_band_gap_eV": 1.2, "stable_charges": [1, 0], "transition_levels": [{"charges": "+1/0", "above_valence_band_eV": 1.19, "below_conduction_band_eV": 0.01, "kind": "shallow donor"}]}, "structure": {"cell": {"a": 12.092, "b": 5.626, "c": 5.64, "beta": 117.02}, "sites": [["Cu", "4c", 0.2505, 0, 0.2798], ["Cd", "2a", 0, 0.4955, 0], ["Ge", "2b", 0, 0.015, 0.5], ["Se", "4c", 0.1381, 0.7775, 0.8663], ["S", "4c", 0.1313, 0.2344, 0.4021]], "relaxed_in": "r²SCAN", "starting_structure": "a calculated one from the Open Quantum Materials Database"}, "ground_state": {"method": "r²SCAN", "program": "our DFT code", "energy_above_hull_meV_per_atom": 12, "magnetic_order": "none"}, "notes_on_the_results": {"notes": ["Charges from +1 to −1 were calculated, in a supercell of 48 atoms whose images lie 10.4 Å apart. There, at one mean-value k-point, away from Γ, VASP relaxed twelve defect structures with PBEsol, and then, with r²SCAN, the best at each charge that the defect held. A relaxation stops, often at its first step in the second functional, once it is predicted to gain under 4 meV more in the first or 8 meV in the second, and that gain is counted. One that runs out of steps may have up to 50 meV left. The size correction (after Kumagai and Oba) uses a static permittivity of 11.2 to 11.5 by axis, from our DFT code's perturbation theory with r²SCAN. That functional gives this crystal a direct gap of only 0.44 eV, so the permittivity is a rough one, from a coarse k-mesh that avoids the points of high symmetry.", "VASP then ran HSE06 on two of the defect's structures and on the perfect cell, with the atoms held. Those are the states that were stable in r²SCAN or might become so, and the hybrid hasn't tested any other charge. The valence-band top is the perfect cell's highest level, moved by r²SCAN's step from its k-point to the true top, and the gap of 1.2 eV is HSE06's by our DFT code.", "As the Fermi level rises through the gap, the defect's charge goes from +1 to 0. (+1/0) is shallow: no deeper state of its electron was found, and a hydrogen-like model with a calculated band mass of 0.12 free-electron masses binds it by roughly 0.013 eV. No negative state was found to be stable in the gap.", "Counting from the valence-band top, the study from r²SCAN's energies, in the same gap, has (+1/0) shallow, about 0.013 eV from the conduction-band bottom by a hydrogen-like model.", "At a charge of +1, it has 2 S at 2.65 to 2.71 Å and 2 Se at 2.76 to 2.99 Å, where Cd had 2 S at 2.56 Å and 2 Se at 2.65 Å, and lies 0.7 Å off the site."]}, "run_times": {"this_property": ["Our DFT code, r²SCAN single point (8 atoms, 60 k-points): 11 s on 4 vCPUs (Intel Xeon 6975P-C).", "Our DFT code, HSE06 single point with band energies (8 atoms, 5×5×5 k-mesh, bands at 2 k-points): 2.0 min on 16 vCPUs (AMD EPYC).", "Our DFT code, r²SCAN single point with band energies (8 atoms, 5×5×5 k-mesh, bands at 4 k-points): 14 s on 4 vCPUs (AMD EPYC).", "Our DFT code, r²SCAN DFPT permittivity and Born charges with their ground state (8 atoms, 48 k-points): 1.8 min on 16 vCPUs (AMD EPYC).", "Our DFT code, r²SCAN DFPT Γ-point phonons with their ground state (8 atoms, 48 k-points): 12 min on 16 vCPUs (AMD EPYC).", "pydefect, finite-size charge corrections, 11 runs: 2 to 3 s each on 4 vCPUs, summing to 23 s.", "Its runs, timed or not, include those on the perfect crystal, and the semilocal search for the defect's structures."]}}